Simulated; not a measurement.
{"formula": "NaCoF3", "space_group": "Pnma", "property": "relaxed structure and formation energy", "method": {"name": "r²SCAN+U (U = 2.3 eV on Co)", "program": "dft", "known_error": "On oxides and halides with a U in our tests, it missed measured formation enthalpies by 0.03 eV per atom and volumes by 1% on average. Its competing phases and elements may have used any of our builds. Put on one zero, their energies agreed within 0.13 meV per atom in nine of ten, but about one magnetic run in fifty ended in another state."}, "notes": ["A learned potential took the relaxation's first steps, and DFT finished it. No distortion of lower symmetry was looked for, except any that an order of spins or orbitals brings, so the crystal may be unstable against one.", "The hull is built from a list of measured and predicted phases of these elements, in the same method. Most of those were relaxed by a learned potential and then loosely by DFT, which in a few left the potential's cell as it was.", "The energies of the metals with a U, and of O₂, F₂ and Cl₂, each have a shift that is fitted to measured formation enthalpies.", "In our tests on fluorides of Cr and Co, the method favoured the metal's higher valence by about 0.2 eV per metal atom, which bears on the energy above the hull.", "A label such as F1 counts that element's sites, in the structure's order.", "The formation energy is relative to bcc Na, Co's fitted energy and F₂'s fitted energy.", "In our tests on five chlorides and bromides, the gap in r²SCAN with a U was up to 1.5 eV too narrow. We have tested no fluoride, whose gap may be several eV too narrow.", "r²SCAN+U can choose the wrong magnetic order, or give one to a crystal that really has none."], "caution": "Some of these results are doubtful; see the notes after them.", "structure": {"cell": {"a": 5.612, "b": 7.722, "c": 5.406}, "sites": [["Na", "4c", 0.0615, 0.25, 0.4858], ["Co", "4a", 0, 0, 0], ["F", "4c", 0.4549, 0.25, 0.6135], ["F", "8d", 0.1971, 0.5568, 0.6931]], "relaxed_in": "r²SCAN+U (U = 2.3 eV on Co)", "before_relaxation": {"source": "a measured one from the Crystallography Open Database", "space_group": "Pnma", "cell": {"a": 5.606, "b": 7.786, "c": 5.422}, "sites": [["Na", "4c", 0.0529, 0.25, 0.4865], ["Co", "4a", 0, 0, 0], ["F", "4c", 0.4614, 0.25, 0.6048], ["F", "8d", 0.1995, 0.5545, 0.6957]]}}, "values": {"formation_energy_eV_per_atom": -2.626, "energy_above_hull_meV_per_atom": 0, "band_gap_eV": 3.82, "gap_is_direct": true, "least_direct_gap_eV": 3.82, "density_g_per_cm3": 3.94, "volume_Å3_per_atom": 11.71, "magnetic_order": "antiferromagnetic", "kind_of_order_is_decided_in_this_method": true, "net_moment_μB_per_formula_unit": 0.0, "dimensions_of_bonding": 3, "is_polar": false, "nearest_neighbours_Å": {"Co–F": 2.04, "Na–F": 2.25}, "neighbours": {"Na": "8 F at 2.25 to 2.73 Å", "Co": "6 F at 2.04 Å [CoF₆ octahedron, angles 87 to 93°]", "F1": "2 Co at 2.04 Å (142° apart) and 2 Na at 2.25 and 2.31 Å", "F2": "2 Co at 2.04 Å (145° apart) and 3 Na (1 at 2.30, 1 at 2.56 and 1 at 2.73 Å)"}, "shortest_distances_of_other_pairs_Å": {"Na–Co": 3.13, "Na–Na": 3.79, "Co–Co": 3.86}, "lowest_mixture_of_other_formulas": [{"formula": "Na2CoF4", "space_group": "Pbam", "share_of_atoms": 0.7, "formation_energy_eV_per_atom": -2.731, "structure_is_by_analogy": true}, {"formula": "CoF2", "space_group": "P4_2/mnm", "share_of_atoms": 0.3, "formation_energy_eV_per_atom": -2.363, "structure_is_from": "the Materials Project"}], "energy_above_that_mixture_meV_per_atom": -6}, "measured": ["Measured at 293 K: a = 5.606 Å, b = 7.786 Å and c = 5.422 Å (Lütgert and Babel, Zeitschrift für anorganische und allgemeine Chemie 616, 133, 1992; COD 1546379). The relaxed volume is 1.0% smaller. In the measured cell, the relaxed fractional coordinates put every atom within 0.06 Å of its measured place.", "The measured magnetic order is antiferromagnetic, at 4 K, by neutron diffraction, on a powder (Crawford et al., arXiv:2504.03410, 2025).", "The measured ordered moment of its Co atoms is 2.89 μB, at 4 K, by neutron diffraction, on a powder (Crawford et al., arXiv:2504.03410, 2025).", "The measured Néel temperature is 74 K (quoted by Jakymiw et al., Physics and Chemistry of Minerals, 2017).", "A real order can be non-collinear, or repeat over a longer distance than any of the few arrangements that are calculated.", "An ordered moment that is measured by neutrons includes the orbital part, and in an antiferromagnet is lowered by zero-point fluctuations of the spins, while a calculated one is the spin within a sphere.", "Measured: volume 11.83 Å³/atom (293 K, diffraction)."], "notes_on_the_results": {"notes": ["Through its 8 F, Na shares faces with 2 Co, edges with 4 Na and 4 Co, and corners with 6 Na and 2 Co. Through its 6 F, Co shares faces with 2 Na, edges with 4 Na, and corners with 2 Na and 6 Co (Co–F–Co 142 to 145°).", "Another structure of this formula, one from the Materials Project in space group Cmcm, lies 11 meV per atom above the crystal.", "The relaxed crystal is itself among the listed phases, one from the Materials Project, and the Materials Project or the COD lists a sample in its space group.", "Occupations of the d shells' natural orbitals, out of 1 for each spin, with U = 2.3 eV on Co: Co, majority 1.00 × 4, 0.99 and minority 1.00 × 2, 0.09 × 2, 0.03.", "The electrons with a U may settle in several states, and this is the lowest that a search found in this cell.", "The band gap is direct, at Γ. The conduction bands are as low at the zone-boundary point k = (0, 0.5, 0.5), to within 0.01 eV. Here k is in the reciprocal axes of the conventional cell."]}, "run_times": {"relaxation_and_ground_state": ["r²SCAN+U single point, 17 runs: from 11 s (20 atoms, 36 k-points, light settings) to 41 s (40 atoms, 18 k-points, spin-polarised, light settings) on 4 vCPUs (AMD EPYC), summing to 5.3 min.", "r²SCAN+U single point, 13 runs (spin-polarised): from 9 s (20 atoms, 36 k-points, light settings) to 22 s (20 atoms, 180 k-points) on 16 vCPUs, summing to 3.6 min.", "r²SCAN+U search for the lowest filling of the orbitals, 2 runs (20 atoms, 18 k-points, spin-polarised, light settings): 24 s to 4.3 min each on 4 vCPUs (AMD EPYC).", "r²SCAN+U relaxation (20 atoms, 36 k-points, spin-polarised, 5 steps): 14 s on 16 vCPUs (AMD EPYC).", "r²SCAN+U single point with band energies, 2 runs (20 atoms, 180 k-points, spin-polarised): 18 s (bands at 40 k-points) and 24 s (bands at 102 k-points) on 16 vCPUs (AMD EPYC).", "Together these used 1.9 vCPU-hours."]}}